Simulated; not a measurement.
{"formula": "La2PN4", "space_group": "Pnma", "property": "magnetic moments under pressure", "method": {"name": "r²SCAN, from cells of slightly less and more volume with the shape and atoms relaxed, at 0 K", "program": "dft", "known_error": "In our tests of r²SCAN on three strongly magnetic metals, the net moment's fall with pressure was within 12% of the measured one in two of them, but three times too small in YFe₂, and in 29 crystals whose d ln m/d ln V was 1 or more, another meta-GGA found no magnetic order in half, and typically differed by a factor of two in the rest."}, "caution": "Some of these results are doubtful; see the notes after them.", "values": {"log_moment_slope_with_log_volume": 0.52, "hydrostatic_bulk_modulus_GPa": 111}, "structure": {"cell": {"a": 7.135, "b": 5.648, "c": 9.781}, "sites": [["La", "4c", -0.0016, 0.25, 0.1959], ["La", "4c", 0.3426, 0.25, 0.9195], ["P", "4c", 0.2742, 0.25, 0.5799], ["N", "4c", 0.0029, 0.25, 0.9259], ["N", "4c", 0.1759, 0.25, 0.4276], ["N", "8d", 0.2018, 0.0132, 0.6577]], "relaxed_in": "r²SCAN", "starting_structure": "a calculated one from the Alexandria database"}, "ground_state": {"method": "r²SCAN", "program": "dft", "energy_above_hull_meV_per_atom": 26, "magnetic_order": "ferromagnetic", "kind_of_order_is_decided_in_this_method": false}, "notes_on_the_results": {"notes": ["With 2% less and more volume (steps of 0.02 in ln V), and the shape and atoms relaxed, in the same magnetic order, the pressure changes by +2.24 and −2.20 GPa, which is a bulk modulus of 111 GPa. Each 1% of volume changes a by 0.22%, b by 0.43% and c by 0.35%.", "The integral of the spin density's size, which is 0.15 μB per atom, changes by −1.05% when squeezed and by +1.05% when stretched, so d ln m/d ln V is 0.52. The net moment changes by −0.010 and +0.007 μB per formula unit.", "Its elastic constants didn't settle whether the structure is mechanically stable, and these results are for it with its symmetry kept.", "The remaining notes are on the crystal's structure and ground state.", "The magnetic order is undecided, since the lowest states are too close to rank with confidence. DFT often gives a metal weak moments that the real one lacks, so this one's may not be real.", "The ground state's Fermi level lies about 0.7 eV below a gap of about 2.4 eV, with 4 holes between them for every 28 atoms."]}, "run_times": {"this_property": ["r²SCAN relaxation in a fixed cell, 8 runs (28 atoms, 224 k-points, spin-polarised): from 69 s (3 steps) to 1.8 min (5 steps) on 16 vCPUs (AMD EPYC), summing to 12 min."]}}